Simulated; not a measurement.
{"formula": "VRhAu", "space_group": "Cmcm", "property": "electric field gradients and quadrupole couplings", "method": {"name": "r²SCAN", "program": "dft", "known_error": "These runs use's own PAW data, which differ from the ground state's."}, "notes": ["The gradients are for atoms at rest. Vzz is the tensor's principal value of largest size. A coupling is the size of eQVzz/h, for the isotope's tabulated quadrupole moment Q (Stone, IAEA, INDC(NDS)-0833, 2021).", "Spin–orbit coupling is left out, which can move the gradients at and beside Au. In our tests it moved some heavy elements' by next to nothing, and Bi's in Bi₂Se₃ by over half."], "caution": "Some of these results are doubtful; see the notes after them.", "values": {"sites": {"V": {"Vzz_1e21_V_per_m2": -2.75, "asymmetry": 0.04, "isotope": "51V", "quadrupole_coupling_size_MHz": 3.46, "highest_NQR_line_MHz": 0.742}, "Rh": {"Vzz_1e21_V_per_m2": 6.23, "asymmetry": 0.38}, "Au": {"Vzz_1e21_V_per_m2": -16.0, "asymmetry": 0.44, "Vzz_axis": "along a (towards a neighbouring Au)", "isotope": "197Au", "quadrupole_coupling_size_MHz": 211, "highest_NQR_line_MHz": 109}}}, "structure": {"cell": {"a": 2.761, "b": 16.605, "c": 3.924}, "sites": [["V", "4c", 0, 0.0429, 0.25], ["Rh", "4c", 0, 0.4031, 0.25], ["Au", "4c", 0, 0.2017, 0.25]], "relaxed_in": "r²SCAN", "starting_structure": "a calculated one from the Alexandria database"}, "ground_state": {"method": "r²SCAN", "program": "dft", "energy_above_hull_meV_per_atom": 74, "magnetic_order": "none"}, "notes_on_the_results": {"notes": ["By Löwdin's projections in the DFT code, Au's d orbitals hold 9.70 electrons, and dxy + dx²−y² − (dxz + dyz)/2 − dz² is 0.00, with z along the axis of Vzz. These counts move charge from anions to cations, so they compare only between sites with like neighbours, and to about 0.03 electron. A positive imbalance makes Vzz more positive, but uneven p orbitals, which aren't counted, often outweigh it.", "The gradient at Au is less sure than the known error says. Those of linear gold(I) were 11 to 38% too small, and those of square-planar gold(III) up to 1.9 mm/s off, most of all where the measured one is near zero.", "At V and Rh, a coarser mesh of k-points may change the gradient by up to a quarter, or by 0.04 × 10²¹ V/m² where it is small."]}, "run_times": {"this_property": ["r²SCAN single point with electric field gradients (6 atoms, 4,320 k-points): 57 s on 4 vCPUs (Intel Xeon).", "r²SCAN single point with electric field gradients on a coarser k-mesh as a check (6 atoms, 2,000 k-points): 51 s on 4 vCPUs (Intel Xeon).", "r²SCAN single point (6 atoms, 1,188 k-points): 27 s on 4 vCPUs (AMD EPYC).", "Together these used 9.0 vCPU-minutes."]}}